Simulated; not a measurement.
{"formula": "EuPS3", "space_group": "P2_1/c", "property": "refractive index and optical absorption", "method": {"name": "r²SCAN by independent particles, moved to HSE06's gap, without excitons, local fields, phonons or spin–orbit coupling", "program": "dft", "known_error": "We have no test on magnets, and in our tests on 54 other crystals with direct gaps over 1.2 eV, it missed the refractive index measured below the gap by 3% on average."}, "notes": ["The onsets share the error of HSE06's gap. In our tests on three rock-salt chalcogenides of divalent europium, HSE06's gap was 1 to 1.5 eV narrower than the measured one, and we have no test on its other compounds.", "Coordinates of k are in the reciprocal axes of the conventional cell.", "The remaining notes are on the crystal's structure and ground state.", "r²SCAN can make the volume of a compound of divalent Eu 5% too small.", "r²SCAN puts europium's filled 4f states too high, so the real gap may be much wider than r²SCAN's.", "r²SCAN can choose the wrong magnetic order, or give one to a crystal that really has none."], "caution": "Some of these results are doubtful; see the notes after them.", "structure": {"cell": {"a": 6.634, "b": 7.555, "c": 11.288, "beta": 124.29}, "sites": [["Eu", "4e", 0.2073, 0.1163, 0.2494], ["P", "4e", 0.132, 0.6071, 0.0661], ["S", "4e", 0.0856, 0.1989, 0.9397], ["S", "4e", 0.2812, 0.6874, 0.9599], ["S", "4e", 0.369, 0.4995, 0.2609]], "relaxed_in": "r²SCAN", "starting_structure": "a measured one from the Crystallography Open Database"}, "values": {"refractive_index_at_long_wavelengths": 2.26, "electronic_permittivity": 5.09, "refractive_index_at_589_nm": 2.37, "refractive_index_at_589_nm_by_polarisation": {"at 49° from a": 2.35, "along b": 2.35, "at 15° from c": 2.41}, "birefringence_at_long_wavelengths": 0.055, "birefringence_at_589_nm": 0.056, "abbe_number": 11, "onset_of_direct_absorption_at_1_per_μm_eV": 2.82, "onset_above_band_gap_eV": 0.07, "onset_of_direct_absorption_at_10_per_μm_eV": 3.0, "direct_absorption_at_589_nm_per_μm": 0, "efficiency_of_an_ideal_solar_cell_0.5_μm_thick_by_direct_absorption_percent": 6.8}, "ground_state": {"method": "r²SCAN", "program": "dft", "energy_above_hull_meV_per_atom": 0, "magnetic_order": "ferromagnetic"}, "notes_on_the_results": {"notes": ["Every transition is moved up by 1.85 eV, which makes the least direct gap 2.77 eV, as in HSE06. That is also its band gap, to within 0.02 eV.", "The transition across r²SCAN's least direct gap, at the zone-boundary point k = (0.5, 0, 0), is weak: its Kane energy 2|p|²/m is 0.12 eV, as a mean over polarisations. That is summed over the 28 transitions within about 0.03 eV of the lowest. The first transition at that point whose mean Kane energy is 1 eV or more lies 2.82 eV higher.", "Some polarisation reaches 1 per μm at 2.78 eV, and at 2.88 eV all of them do, a spread of 0.09 eV. The first polarisation lies at 8° from a and the last perpendicular to the ab plane, 83° apart.", "Up to 10 eV, the mean ε₂, smoothed, has 5 peaks, of which the lowest in energy and the most prominent are 2.5 at 3.2 eV, 7.7 at 6.8 eV, 7.8 at 8.0 eV and 7.5 at 9.6 eV.", "Sunlight (AM1.5G) offers 3.5 mA/cm² above the band gap of 2.75 eV, of which a film 500 nm thick on a mirror, with no reflection at its front, absorbs 3.0. With only the radiative loss of a perfect absorber with that gap, a film's efficiency would be 6.8%. That is as uncertain as the absorption near the edge.", "The shift exceeds the gap that it corrects, so the strength of the absorption near the edge is uncertain. Where that absorption is strong, the index is uncertain too, even at long wavelengths. In a magnet one shift for all transitions is crude, and those within an ion's own shell, which colour many such crystals, are missing. r²SCAN misplaces the f levels of Eu, so the transitions from or to them are unreliable."]}, "run_times": {"this_property": ["HSE06 single point with band energies (20 atoms, 16 k-points, bands at 3 k-points, spin-polarised): 86 s on 16 vCPUs (AMD EPYC).", "r²SCAN single point with independent-particle optics, 2 runs (20 atoms, 90 k-points, spin-polarised): 77 s (1 k-point for the optics, 78 empty bands) and 15 min (135 empty bands) on 16 vCPUs (AMD EPYC).", "Together these used 4.8 vCPU-hours."]}}